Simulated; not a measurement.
{"film": "amorphous Ga–Zn oxide (Ga:Zn = 5:1)", "defect": "an oxygen vacancy", "series": "Oxygen vacancies in amorphous Ga–Zn oxide (Ga:Zn = 5:1), from site to site", "method": "Plane-wave PAW DFT in our DFT code, at the one k-point (¼, ¼, ¼) and at the film's own fixed lattice. r²SCAN found the structures, with the middle of a smooth cutoff at 330 eV in the searches and then at 540 eV. HSE06, DD-PBE0 and HISS are single points at those structures, at 510 eV. DD-PBE0 has 1/ε∞ = 0.309 of exact exchange, by the film's calculated ε∞, and HISS is a double range-separated hybrid. An even number of electrons was relaxed without spin, and then tested for a lower magnetic state in r²SCAN, but in the hybrids only at saddles with a narrow gap. \"HSE06, relaxed\" is no single point, but has each structure converged again in HSE06. At each charge DFT relaxed starting structures about the site, and for a full shell that stayed there a learned potential proposed more. The lowest form at the site was taken, which needn't be the lowest in the cell. Where hops were searched, it then settled, step by step, into any lower minimum that it reaches with its electrons kept, either over less than 0.2 eV or, if that minimum is no hop away, by a way no higher than its lowest hop. Values are for the settled form unless they say otherwise. A vacancy lies at that O site of the perfect film which is left over when all O are matched to those by the least movement, so it can move while trapped electrons stay on some of the same metals. An ionised one often settles at another site, and its main level then includes that move. Annealing, which wasn't done, would let an ionised one find lower sites and the glass close up further about it, and so raise its levels. A formation energy has the Fermi level at the conduction edge, counts O from ½O₂ and H from ½H₂ at rest, and has Kumagai and Oba's correction for a charge's images. A level (q/q′) is the Fermi level at which those charges tie. Levels are counted from the same method's conduction edge in the perfect cell, with its atoms at rest, so a negative one is in the gap and a positive one in the band. That edge is at Γ, from a 2×2×2 mesh. Electrons that spread over more than a quarter of the atoms are the band's, and give no value. Atoms' shares and charges, lengths and harmonic wavenumbers are r²SCAN's. A free energy adds the ideal gas and three modes for each atom that comes or goes, and no other change in the film's vibrations or edges. To see whether the glass itself had relaxed, each full shell's form was undone, with any missing O put back in the best of up to 25 holes. A form one hop away wasn't, and may include such a gain. It's the end of one of the lowest few hops, and others may end lower. In, Ga and Zn count as bonded to O within 2.65, 2.35 and 2.5 Å, and to H within 2.45, 2.2 and 2.25. A bond to O is broken or made if it passes that by 0.15 Å on both sides. Coordinates are in Å from the O, the vacant site, the H or the middle of two H.", "film's_making": "The film is modelled by 8 cubic, periodic and stoichiometric cells of 174 atoms, with no surface and no hydrogen of their own. A learned potential cooled each from a melt, at 10 K/ps from 1,900 to 700 K, at no pressure. r²SCAN relaxed the cells to zero pressure, though a cube keeps a shear stress of about 1 GPa, and aged them: it put a vacancy (neutral, and +2) or a proton at each O, or a hydride beside each metal atom, relaxed, undid that and relaxed again, and kept any form that was over 0.04 eV lower with no O–O or metal–metal bond. A wider search can still find lower ones. A sputtered or ALD film isn't made so, and its structure may differ.", "known_errors": "At 34 sites r²SCAN's search was repeated with twice the effort and another seed. Of their 60 forms, 49 kept their energy within 0.05 eV. Seven came out lower, by up to 0.4 eV (about 30% of r²SCAN's gap), and four higher, by up to 0.75. Forms in five compositions were relaxed again in cells eight times as large, in r²SCAN at the lower cutoff and with no new search. Some bare vacancies then gave their electrons to the band, and fell by 0.4 to 1.5 eV (30% of r²SCAN's gap or more), so the small cell can hold forms that a film wouldn't. They were all three neutral ones whose filled level lay within 0.3 eV of the conduction edge, three of 13 from there to 0.7, and seven of nine at +1 within 0.6, but none of 13 deeper forms. With electrons kept at the defect, 39 levels moved by 0.05 eV (root mean square; 4% of that gap), and 81 formation energies by 0.06, but 20 others, in which more than five atoms move over 0.5 Å, by 0.18 (15%). At the same structures, 16 r²SCAN levels differed in VASP by 0.04 eV, and 40 formation energies by 0.07 (root mean squares; 3 and 5% of the gap). From each method's conduction edge, 29 levels lay on average 0.57 eV higher in r²SCAN than in the RPA with G₀W₀'s edge, and 0.40 higher in HSE06 (19 and 14% of G₀W₀'s gap). DD-PBE0's and HISS's differed from the RPA's by 2 and 5% of it (root mean squares), though their gaps are 17% wider. Where the ionised vacancy barely stays at its site, how far it settles depends on the search. ", "lab_check": "We found no measured thermodynamic level or formation energy of this defect in an amorphous film, so those and their trends with composition are unchecked. In crystalline ZnO, each method makes the vacancy deep, with no stable +1 charge, as is observed. Its filled level's depth there was 32% (1.0 eV) less than its absorption peak's energy in HSE06, which misses our bar of 0.8 eV, and 9 to 11% less in DD-PBE0 and HISS. With no bar set, 53 neutral vacancies' filled levels in amorphous InGaZnO₄ were compared with the mean optical depths of states in two sorts of transistor, which were put down to vacancies only by comparison with DFT. On average HSE06's were 17 and 31% too shallow, DD-PBE0's 36 and 13% too deep, and HISS's within 15%. HSE06's gap of amorphous InGaZnO₄ is 21% under measured ones, and DD-PBE0's and HISS's are 8 to 9% over.", "cell": {"atoms": "Ga60 Zn12 O102", "side_Å": 12.83, "film's_density_g/cm³": 5.2}, "site": "cell 5, site 85 (Ga3Zn), an O that was chosen at random, apart from its cell's others", "that_O_in_the_perfect_film": {"its_metals_(and_how_many_O_each_has)": "Ga at 1.88 Å (5 O), Ga at 1.89 Å (4 O), Ga at 1.90 Å (4 O), Zn at 2.39 Å (6 O)", "Bader_charge_e": -1.33, "electron's_potential_energy_over_the_mean_at_O_eV": -0.56, "atoms_within_3.5_Å_xyz": "O 0.00 0.00 0.00; Ga -0.64 1.61 -0.75; Ga 0.48 -1.23 -1.35; Ga -1.02 -0.84 1.37; Zn 2.07 -0.29 1.15; O 1.81 -1.96 -0.35; O 0.36 -0.89 2.55; O -2.42 0.87 -1.23; O -0.13 -0.43 -2.85; O -2.35 0.37 1.68; O 0.99 2.76 -0.17; O -0.74 -2.67 -1.20; O -1.58 2.49 0.66; O 2.98 0.58 -0.80; O -1.99 -2.37 1.01; O -0.17 2.28 -2.43; O 2.20 1.59 2.13"}, "cell's_gap_eV": {"r²SCAN": 2.24, "HSE06": 3.39, "DD-PBE0": 4.71, "HISS": 4.43, "HSE06, relaxed": 3.41}, "calculated_static_permittivity_in_the_correction": 11.0, "charges": [{"charge": "+2", "starting_structures": "30, of which 4 went to another place or bonding", "has_settled_at_another_O_site": {"its_metals_(and_how_many_O_each_has)": "Ga at 1.78 Å (4 O), Ga at 1.91 Å (5 O), Ga at 1.92 Å (5 O)", "Bader_charge_e": -1.32, "electron's_potential_energy_over_the_mean_at_O_eV": -0.04}, "from_the_chosen_site_Å": 4.31, "film's_change": {"furthest_move": "O by 1.94 Å", "move_over_0.5_Å": "18 O, 3 Zn and 7 Ga", "bonds_broken": "6 Ga–O and 2 Zn–O", "bonds_made": "10 Ga–O and 2 Zn–O"}, "atoms_within_3.5_Å_xyz": "Ga 1.34 1.20 -0.24; O 1.62 -0.35 0.82; Ga 0.17 -0.83 1.73; O -1.17 0.40 1.65; O 1.65 0.02 -1.80; O 0.37 2.39 0.96; Ga -2.44 0.89 0.34; O -1.69 1.18 -1.66; O -0.55 -2.42 1.15; O -2.99 -0.85 -0.04; O 0.86 2.65 -1.44; Ga 1.28 -1.75 -2.34; Ga -1.65 -0.24 -2.83; O -0.51 -1.75 -2.82; Ga -2.44 -2.26 1.02", "formation_energy_eV": {"r²SCAN": 4.94, "HSE06": 5.23, "DD-PBE0": 6.36, "HISS": 6.31, "HSE06, relaxed": 5.26}, "of_which_the_images'_correction_in_r²SCAN_eV": 0.44, "a_lower_form_one_hop_away": {"hop": "the vacancy moves", "barrier_in_r²SCAN_eV": 0.39, "formation_energy_eV": {"r²SCAN": 4.07, "HSE06": 4.41, "DD-PBE0": 5.56, "HISS": 5.48, "HSE06, relaxed": 4.47}}, "formation_energy_at_the_chosen_site,_before_it_settles_eV": {"r²SCAN": 5.04, "HSE06": 5.34, "DD-PBE0": 6.44, "HISS": 6.28, "HSE06, relaxed": 5.37}}, {"charge": "+1", "starting_structures": "7, of which 1 gave electrons to the conduction band", "trapped_electrons": {"of_the_highest_filled_level": "Ga with 3 O has 21% (and gains 0.39 e), Ga with 4 O has 21% (and gains 0.37 e)", "closest_of_those_metals": "Ga–Ga at 2.74 Å, against 3.11 in the perfect film"}, "film's_change": {"furthest_move": "O by 2.08 Å", "move_over_0.5_Å": "11 O, 5 Ga and 2 Zn", "bonds_broken": "8 Ga–O and 3 Zn–O", "bonds_made": "8 Ga–O and 3 Zn–O"}, "trapped_electrons'_Kohn–Sham_level_eV": {"r²SCAN": -1.78, "HSE06": -2.56, "DD-PBE0": -3.76, "HISS": -3.32, "HSE06, relaxed": -2.45}, "formation_energy_eV": {"r²SCAN": 5.45, "HSE06": 5.65, "DD-PBE0": 6.32, "HISS": 6.46, "HSE06, relaxed": 5.67}, "of_which_the_images'_correction_in_r²SCAN_eV": 0.12}, {"charge": "0", "starting_structures": "35, of which 1 gave electrons to the conduction band", "trapped_electrons": {"of_the_highest_filled_level": "Ga with 4 O has 20% (and gains 0.63 e), Ga with 3 O has 19% (and gains 0.59 e)", "closest_of_those_metals": "Ga–Ga at 2.41 Å, against 3.11 in the perfect film"}, "film's_change": {"furthest_move": "O by 2.08 Å", "move_over_0.5_Å": "11 O, 7 Ga and 2 Zn", "bonds_broken": "8 Ga–O and 3 Zn–O", "bonds_made": "8 Ga–O and 2 Zn–O"}, "atoms_within_3.5_Å_xyz": "Ga 0.08 -0.83 -1.14; Ga -0.78 1.39 -0.75; O 1.77 -1.24 -0.39; Zn 2.22 -0.23 1.33; O 0.78 -0.92 2.52; O -0.73 -2.55 -0.89; Ga -1.03 -1.07 2.40; O 1.07 2.69 -0.18; O -1.68 2.44 0.58; O -0.38 -0.56 -2.95; O -2.55 1.09 -1.43; O -1.98 -2.27 1.36; O -0.27 2.25 -2.41; O -2.10 0.36 2.75", "trapped_electrons'_Kohn–Sham_level_eV": {"r²SCAN": -1.55, "HSE06": -2.32, "DD-PBE0": -3.49, "HISS": -3.0, "HSE06, relaxed": -2.32}, "formation_energy_eV": {"r²SCAN": 4.24, "HSE06": 4.09, "DD-PBE0": 4.21, "HISS": 4.47, "HSE06, relaxed": 4.1}}], "level_(+2/0)_from_the_conduction_edge_eV": {"r²SCAN": -0.35, "HSE06": -0.57, "DD-PBE0": -1.07, "HISS": -0.92, "HSE06, relaxed": -0.58}, "that_level_with_the_lower_forms_one_hop_away_eV": {"r²SCAN": 0.08, "HSE06": -0.16, "DD-PBE0": -0.68, "HISS": -0.5, "HSE06, relaxed": -0.19}, "stable_charge_at_the_conduction_edge,_before_any_hop": {"r²SCAN": "0", "HSE06": "0", "DD-PBE0": "0", "HISS": "0", "HSE06, relaxed": "0"}, "those_methods_agree_on_it": true, "levels_with_every_charge_at_the_chosen_site_eV": {"(+2/0)": {"r²SCAN": -0.4, "HSE06": -0.63, "DD-PBE0": -1.12, "HISS": -0.91, "HSE06, relaxed": -0.64}, "(+2/+1)": {"r²SCAN": 0.41, "HSE06": 0.31, "DD-PBE0": -0.12, "HISS": 0.18, "HSE06, relaxed": 0.29}, "(+1/0)": {"r²SCAN": -1.22, "HSE06": -1.56, "DD-PBE0": -2.11, "HISS": -1.99, "HSE06, relaxed": -1.57}}, "correlation_energy_U_there,_the_second_electron's_level_less_the_first's_eV": {"r²SCAN": -1.63, "HSE06": -1.87, "DD-PBE0": -1.99, "HISS": -2.17, "HSE06, relaxed": -1.86}, "notes": ["At charge +2, the film doesn't go back once the defect is undone, but in r²SCAN stays 0.08 eV over where it began.", "At charge 0, the film doesn't go back once the defect is undone, but in r²SCAN stays 0.09 eV over where it began.", "In r²SCAN, the other charge is the stable one after that hop."], "note_on_the_runs": "A run of rough relaxations has up to four, with the time of all and the steps of the longest.", "run_times": ["rough r²SCAN relaxations of a search, in our DFT code, 53 runs (173 to 174 atoms): 76 to 3,782 s each on 4 vCPUs (AMD EPYC, AMD EPYC 9755, Intel Xeon).", "relaxations with a learned potential, and not DFT, 2 runs (173 atoms): 7 s each on one shared H100.", "rough r²SCAN relaxations of a search, in our DFT code (174 atoms): 167 s on 8 vCPUs (AMD EPYC 9755).", "rough r²SCAN relaxations of a search, in our DFT code, 13 runs (173 to 174 atoms): 12 to 48 s each on one H100.", "r²SCAN relaxation and single point, in our DFT code, 3 runs (173 to 174 atoms): 148 to 573 s each on 8 vCPUs (AMD EPYC, Intel Xeon).", "single points in HSE06, DD-PBE0, HISS, with the search for lower states, in our DFT code (173 atoms): 1,067 s on 16 vCPUs (Intel Xeon).", "HSE06 relaxation and single point, in our DFT code (173 atoms): 538 s on 16 vCPUs (AMD EPYC).", "r²SCAN relaxation and single point, in our DFT code, 4 runs (173 to 174 atoms): 12 to 17 s each on one H100.", "single points in HSE06, DD-PBE0, HISS, with the search for lower states, in our DFT code, 4 runs (173 to 174 atoms): 37 to 132 s each on one H100.", "HSE06 relaxation and single point, in our DFT code, 4 runs (173 to 174 atoms): 20 to 53 s each on one H100.", "the molecule O₂ in each method, in our DFT code (2 atoms): 44 s on one H200.", "r²SCAN force constants by finite differences, in our DFT code (174 atoms): 459 s on 8 vCPUs (AMD EPYC 9755).", "single points in r²SCAN, HSE06, DD-PBE0, HISS, with the search for lower states, in our DFT code (174 atoms): 126 s on one H100.", "single points in HSE06, with the search for lower states, in our DFT code (174 atoms): 47 s on one H100."]}